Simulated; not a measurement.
{"formula": "Na3AlH6", "space_group": "Fm-3m", "property": "electric field gradients and quadrupole couplings", "method": {"name": "r²SCAN", "program": "dft", "known_error": "In our tests on 74 crystals, 83 quadrupole couplings of various elements lay typically 10% from the measured ones, and within 25% four times in five, though small ones can be far off."}, "notes": ["The gradients are for atoms at rest. Vzz is the tensor's principal value of largest size. A coupling is the size of eQVzz/h, for the isotope's tabulated quadrupole moment Q (Stone, IAEA, INDC(NDS)-0833, 2021). A site's number counts its element's sites in the structure's order.", "Our tests had no ²H.", "The remaining notes are on the crystal's structure and ground state.", "The gap in r²SCAN is typically 20 to 30% too narrow, by our tests."], "structure": {"cell": {"a": 7.686}, "sites": [["Na", "4a", 0, 0, 0], ["Na", "8c", 0.25, 0.25, 0.25], ["Al", "4b", 0.5, 0.5, 0.5], ["H", "24e", 0.2742, 0, 0]], "relaxed_in": "r²SCAN", "starting_structure": "a calculated one from the Materials Cloud three-dimensional crystals database, as copied in the data set Massive Atomic Diversity"}, "values": {"sites": {"Na1": {"Vzz_1e21_V_per_m2": 0.0}, "Na2": {"Vzz_1e21_V_per_m2": 0.0}, "Al": {"Vzz_1e21_V_per_m2": 0.0}, "H": {"Vzz_1e21_V_per_m2": 0.78, "asymmetry": 0.0, "Vzz_axis": "along ⟨100⟩ (towards a neighbouring Al)", "isotope": "2H", "quadrupole_coupling_size_MHz": 0.054, "highest_NQR_line_MHz": 0.04}}}, "ground_state": {"method": "r²SCAN", "program": "dft", "energy_above_hull_meV_per_atom": 34, "magnetic_order": "none"}, "notes_on_the_results": {"notes": ["Among the atoms of H, Vzz lies along 3 different directions.", "The remaining notes are on the crystal's structure and ground state.", "The crystal lies 34 meV per atom above another structure of this formula, a measured one (COD 1521855) in space group P2_1/c."]}, "run_times": {"this_property": ["r²SCAN single point with electric field gradients (10 atoms, 7×7×7 k-mesh): 4 s on 4 vCPUs (AMD EPYC)."]}}